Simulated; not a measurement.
{"material": "PtSe₂ on TiNBr", "family": "stacked monolayers of unlike semiconductors", "design": {"first": "TiNBr", "second": "PtSe2"}, "what": "The band offsets of one monolayer on another. The barrier for an electron is the second sheet's conduction edge less the first's, and for a hole the first's valence edge less the second's. Where a sheet's two faces are of different elements, the one named last faces the other sheet. A polar sheet's free structure may be given either way up. No sheet's stability was tested. Structures are Cartesian, in Å.", "method": "Each free sheet is relaxed in r²SCAN+rVV10 within its structure type, after a rough relaxation in PBEsol. Its band edges against the vacuum are HSE06's, with r²SCAN's shift by spin–orbit coupling. A slightly strained common cell, relaxed in r²SCAN+rVV10, adds the dipole that joining makes. It stands for a twisted or incommensurate stack, on which the spacing and binding depend. The sheets' mixing of states and screening of each other are left out, as are excitons, and an alloy is one ordered cell. All is in VASP, without spin polarisation.", "check_against_measurements": {"summary": "No barrier for electrons was scored against a measurement in this family. Five between dichalcogenides of Mo, W or Pt were missed by 0.07 eV on average (Baranowski 2017, Li 2021, Catanzaro 2023, Zhao 2024, Zhang 2025). The one that was found for another sheet, from MoS₂ into BN, is converted from two measurements for holes that disagree (Xing 2020, Huberich 2026), and the calculation is 1.3 eV under their mean. The barrier for holes failed its check, mostly through doubtful measurements that it missed by up to 2.8 eV, as from WSe₂ into SnS₂ (Zribi 2019). It was 0.4 to 0.5 eV too small into BN from three dichalcogenides (Ulstrup 2019, Sushko 2020, Magorrian 2022), and 0.4 too large from MoSe₂ into PbI₂ (Xiao 2020). From WS₂ into GaS it is 0.97 eV, against 0.58 for stoichiometric GaS and 0.92 for a sulphur-poor film (Lu 2021). The least change below is a guess from those misses. No binding energy was checked.", "properties": {"barrier for electrons": {"bar": "unchecked", "least_change_taken_as_resolved": "0.6 eV"}}, "failed": {"barrier for holes": "an error in a change of 1.12 eV, against a bar of 0.35 and 1.07 for predicting no change, mostly through three doubtful measurements among nine"}}, "first": {"name": "TiNBr", "formula": "TiNBr", "structure_type": "rectangular, like FeOCl", "edges_against_the_facing_vacuum_eV": {"r2SCAN": {"valence": -6.545, "conduction": -5.611}, "HSE06": {"valence": -6.939, "conduction": -5.342}, "HSE06_with_spin_orbit_shift": {"valence": -6.931, "conduction": -5.334}}, "edges_in_this_cell's_zone": ["Γ", "Γ"], "gap_eV": 1.597, "least_direct_gap_eV": 1.597, "vacuum_rise_from_far_to_facing_side_eV": -0.0, "before_relaxing": {"symbols": ["Ti", "Ti", "N", "Br", "N", "Br"], "cell": [[3.349, 0.0, 0.0], [0.0, 3.927, 0.0], [0.0, 0.0, 19.49912]], "positions": [[0.0, 0.0, 10.41612], [1.6745, 1.9635, 9.083], [0.0, 1.9635, 10.16616], [1.6745, 0.0, 12.49912], [1.6745, 0.0, 9.33296], [0.0, 1.9635, 7.0]]}, "relaxed": {"symbols": ["Ti", "Ti", "N", "Br", "N", "Br"], "cell": [[3.354744, 0.0, 0.0], [0.0, 3.920715, 0.0], [0.0, 0.0, 19.479949]], "positions": [[0.0, 0.0, 10.496397], [1.677372, 1.960358, 8.983553], [0.0, 1.960358, 10.085304], [1.677372, 0.0, 12.479949], [1.677372, 0.0, 9.394645], [0.0, 1.960358, 7.0]]}}, "second": {"name": "PtSe2", "formula": "PtSe2", "structure_type": "octahedra, like CdI₂", "edges_against_the_facing_vacuum_eV": {"r2SCAN": {"valence": -5.928, "conduction": -4.34}, "HSE06": {"valence": -6.099, "conduction": -4.167}, "HSE06_with_spin_orbit_shift": {"valence": -5.895, "conduction": -4.154}}, "edges_in_this_cell's_zone": ["Γ", "0.49 Å⁻¹ from Γ"], "gap_eV": 1.741, "least_direct_gap_eV": 2.075, "vacuum_rise_from_far_to_facing_side_eV": 0.0, "before_relaxing": {"symbols": ["Se", "Pt", "Se"], "cell": [[3.6608, 0.0, 0.0], [-1.8304, 3.170346, 0.0], [0.0, 0.0, 16.888908]], "positions": [[-0.0, 2.113564, 7.0], [0.0, 0.0, 8.444454], [1.8304, 1.056782, 9.888908]]}, "relaxed": {"symbols": ["Se", "Pt", "Se"], "cell": [[3.688999, 0.0, 0.0], [-1.844499, 3.194767, 0.0], [0.0, 0.0, 16.65252]], "positions": [[-0.0, 2.129845, 7.0], [-0.0, 0.0, 8.32626], [1.844499, 1.064922, 9.65252]]}}, "alignment": "type II, with electrons in TiNBr and holes in PtSe₂, 0.50 eV apart", "barriers_from_first_into_second_eV": {"electron": 1.241, "hole": -1.098}, "stack": {"principal_strains": [[-0.0044, -0.0103], [0.0106, 0.0044]], "spacing_A": 3.484, "rigid_binding_meV_per_A2": 11.98, "rise_of_second_sheet_by_the_dipole_eV": 0.062, "before_relaxing": {"symbols": ["Ti", "Ti", "N", "Br", "N", "Br", "Ti", "Ti", "N", "Br", "N", "Br", "Ti", "Ti", "N", "Br", "N", "Br", "Ti", "Ti", "N", "Br", "N", "Br", "Ti", "Ti", "N", "Br", "N", "Br", "Ti", "Ti", "N", "Br", "N", "Br", "Ti", "Ti", "N", "Br", "N", "Br", "Ti", "Ti", "N", "Br", "N", "Br", "Ti", "Ti", "N", "Br", "N", "Br", "Ti", "Ti", "N", "Br", "N", "Br", "Ti", "Ti", "N", "Br", "N", "Br", "Ti", "Ti", "N", "Br", "N", "Br", "Se", "Pt", "Se", "Se", "Pt", "Se", "Se", "Pt", "Se", "Se", "Pt", "Se", "Se", "Pt", "Se", "Se", "Pt", "Se", "Se", "Pt", "Se", "Se", "Pt", "Se", "Se", "Pt", "Se", "Se", "Pt", "Se", "Se", "Pt", "Se", "Se", "Pt", "Se", "Se", "Pt", "Se"], "cell": [[13.360057, 0.0, 0.0], [6.680029, 11.641155, 0.0], [0.0, 0.0, 25.444469]], "positions": [[16.700071, 7.76077, 10.496397], [15.030064, 5.820577, 8.983553], [3.340014, 5.820577, 10.085304], [15.030064, 7.76077, 12.479949], [15.030064, 7.76077, 9.394645], [3.340014, 5.820577, 7.0], [13.360057, 7.76077, 10.496397], [11.69005, 5.820577, 8.983553], [13.360057, 5.820577, 10.085304], [11.69005, 7.76077, 12.479949], [11.69005, 7.76077, 9.394645], [13.360057, 5.820577, 7.0], [13.360057, 3.880385, 10.496397], [11.69005, 1.940192, 8.983553], [13.360057, 1.940192, 10.085304], [11.69005, 3.880385, 12.479949], [11.69005, 3.880385, 9.394645], [13.360057, 1.940192, 7.0], [10.020043, 7.76077, 10.496397], [8.350036, 5.820577, 8.983553], [10.020043, 5.820577, 10.085304], [8.350036, 7.76077, 12.479949], [8.350036, 7.76077, 9.394645], [10.020043, 5.820577, 7.0], [10.020043, 3.880385, 10.496397], [8.350035, 1.940192, 8.983553], [10.020043, 1.940192, 10.085304], [8.350036, 3.880385, 12.479949], [8.350036, 3.880385, 9.394645], [10.020043, 1.940192, 7.0], [10.020043, 0.0, 10.496397], [15.030064, 9.700962, 8.983553], [16.700071, 9.700962, 10.085304], [8.350035, 0.0, 12.479949], [8.350035, 0.0, 9.394645], [16.700071, 9.700962, 7.0], [6.680029, 7.76077, 10.496397], [5.010021, 5.820577, 8.983553], [6.680028, 5.820577, 10.085304], [5.010021, 7.76077, 12.479949], [5.010021, 7.76077, 9.394645], [6.680028, 5.820577, 7.0], [6.680028, 3.880385, 10.496397], [5.010021, 1.940192, 8.983553], [6.680028, 1.940192, 10.085304], [5.010021, 3.880385, 12.479949], [5.010021, 3.880385, 9.394645], [6.680028, 1.940192, 7.0], [6.680028, 0.0, 10.496397], [11.69005, 9.700962, 8.983553], [13.360057, 9.700962, 10.085304], [5.010021, 0.0, 12.479949], [5.010021, 0.0, 9.394645], [13.360057, 9.700962, 7.0], [3.340014, 3.880385, 10.496397], [1.670007, 1.940192, 8.983553], [3.340014, 1.940192, 10.085304], [15.030064, 3.880385, 12.479949], [15.030064, 3.880385, 9.394645], [3.340014, 1.940192, 7.0], [3.340014, 0.0, 10.496397], [8.350036, 9.700962, 8.983553], [10.020043, 9.700962, 10.085304], [1.670007, 0.0, 12.479949], [1.670007, 0.0, 9.394645], [10.020043, 9.700962, 7.0], [0.0, 0.0, 10.496397], [18.370078, 9.700962, 8.983553], [6.680029, 9.700962, 10.085304], [11.69005, 0.0, 12.479949], [11.69005, 0.0, 9.394645], [6.680029, 9.700962, 7.0], [15.211602, 9.423226, 18.444469], [16.753147, 10.915682, 17.118209], [14.697754, 11.512664, 15.791949], [14.183905, 5.841332, 18.444469], [15.72545, 7.333788, 17.118209], [13.670058, 7.93077, 15.791949], [13.156208, 2.259438, 18.444469], [14.697753, 3.751894, 17.118209], [12.642361, 4.348876, 15.791949], [11.614664, 8.527752, 18.444469], [13.156209, 10.020208, 17.118209], [11.100816, 10.61719, 15.791949], [10.586967, 4.945858, 18.444469], [12.128512, 6.438314, 17.118209], [10.073119, 7.035297, 15.791949], [9.55927, 1.363964, 18.444469], [11.100815, 2.85642, 17.118209], [9.045422, 3.453403, 15.791949], [8.017725, 7.632279, 18.444469], [9.55927, 9.124735, 17.118209], [7.503878, 9.721717, 15.791949], [6.990028, 4.050385, 18.444469], [8.531573, 5.542841, 17.118209], [6.476181, 6.139823, 15.791949], [5.962332, 0.468491, 18.444469], [7.503877, 1.960947, 17.118209], [5.448484, 2.557929, 15.791949], [4.420787, 6.736805, 18.444469], [5.962332, 8.229261, 17.118209], [17.266996, 8.826244, 15.791949], [3.39309, 3.154911, 18.444469], [4.934635, 4.647367, 17.118209], [16.239299, 5.24435, 15.791949], [9.045422, 11.214173, 18.444469], [3.906938, 1.065473, 17.118209], [1.851546, 1.662456, 15.791949], [18.80854, 10.318699, 18.444469], [0.31, 0.17, 17.118209], [11.614664, 0.766982, 15.791949]]}, "relaxed": {"symbols": ["Ti", "Ti", "N", "Br", "N", "Br", "Ti", "Ti", "N", "Br", "N", "Br", "Ti", "Ti", "N", "Br", "N", "Br", "Ti", "Ti", "N", "Br", "N", "Br", "Ti", "Ti", "N", "Br", "N", "Br", "Ti", "Ti", "N", "Br", "N", "Br", "Ti", "Ti", "N", "Br", "N", "Br", "Ti", "Ti", "N", "Br", "N", "Br", "Ti", "Ti", "N", "Br", "N", "Br", "Ti", "Ti", "N", "Br", "N", "Br", "Ti", "Ti", "N", "Br", "N", "Br", "Ti", "Ti", "N", "Br", "N", "Br", "Se", "Pt", "Se", "Se", "Pt", "Se", "Se", "Pt", "Se", "Se", "Pt", "Se", "Se", "Pt", "Se", "Se", "Pt", "Se", "Se", "Pt", "Se", "Se", "Pt", "Se", "Se", "Pt", "Se", "Se", "Pt", "Se", "Se", "Pt", "Se", "Se", "Pt", "Se", "Se", "Pt", "Se"], "cell": [[13.360057, 0.0, 0.0], [6.680029, 11.641155, 0.0], [0.0, 0.0, 25.605714]], "positions": [[16.699797, 7.760841, 10.519045], [15.030187, 5.820663, 8.980888], [16.699772, 5.820693, 10.094192], [15.035395, 7.760154, 12.502502], [15.030288, 7.760385, 9.405201], [16.700005, 5.820619, 7.0], [13.35989, 7.761088, 10.519337], [11.690181, 5.820666, 8.980864], [13.359923, 5.820662, 10.09519], [11.691855, 7.761898, 12.505521], [11.689805, 7.760401, 9.405762], [13.360024, 5.820623, 7.000569], [13.360891, 3.88008, 10.51858], [11.690063, 1.940232, 8.980855], [13.360073, 1.940517, 10.094691], [11.682843, 3.876607, 12.49825], [11.689812, 3.880927, 9.404475], [13.360091, 1.940809, 7.000346], [10.01955, 7.760455, 10.519949], [8.34967, 5.820847, 8.980701], [10.02017, 5.820815, 10.094625], [8.349138, 7.761152, 12.505224], [8.351167, 7.760406, 9.405572], [10.020053, 5.820596, 7.000029], [10.020823, 3.8803, 10.516519], [8.350091, 1.940593, 8.980631], [10.020021, 1.94034, 10.094982], [8.343063, 3.883005, 12.493767], [8.349656, 3.8808, 9.40374], [10.020057, 1.940143, 7.00082], [10.019505, -9.1e-05, 10.513496], [15.030434, 9.700643, 8.980765], [16.70005, 9.700504, 10.09469], [8.354964, 0.001144, 12.488328], [8.349534, -5.1e-05, 9.402141], [16.70006, 9.70105, 7.000841], [6.679368, 7.760689, 10.518979], [5.00998, 5.820708, 8.980764], [6.680005, 5.820822, 10.093928], [5.013083, 7.759385, 12.502431], [5.01013, 7.760417, 9.405133], [6.680005, 5.820599, 7.000506], [6.680861, 3.880451, 10.51663], [5.009522, 1.940763, 8.981032], [6.679882, 1.940709, 10.094096], [5.007173, 3.885553, 12.500949], [5.008043, 3.880646, 9.404615], [6.679936, 1.940765, 7.000282], [6.679635, 0.000412, 10.515084], [11.689725, 9.700824, 8.981094], [13.360015, 9.700463, 10.094831], [5.013985, 0.005414, 12.499232], [5.009598, -0.00016, 9.403931], [13.359978, 9.700376, 7.000356], [3.340886, 3.88074, 10.519434], [1.670345, 1.940437, 8.981172], [3.339806, 1.940379, 10.095484], [15.026726, 3.878942, 12.505357], [15.02981, 3.880846, 9.405409], [3.339936, 1.940112, 7.000893], [3.339459, -3.2e-05, 10.517782], [8.350164, 9.700642, 8.981215], [10.020263, 9.700774, 10.095698], [1.67093, -0.002021, 12.503497], [1.670526, 5.3e-05, 9.404454], [10.020032, 9.701017, 7.000939], [-0.000716, -0.000554, 10.516758], [18.370128, 9.70053, 8.980864], [6.680298, 9.700374, 10.094114], [11.691101, -0.006691, 12.49277], [11.691651, 0.000144, 9.402891], [6.680083, 9.700394, 7.000343], [15.214008, 9.419922, 18.60435], [16.753396, 10.915721, 17.294934], [14.691604, 11.515133, 15.996339], [14.187358, 5.839094, 18.604064], [15.724934, 7.334562, 17.290958], [13.665123, 7.934238, 15.984036], [13.161166, 2.256806, 18.604964], [14.699107, 3.752361, 17.29315], [12.644633, 4.35414, 15.986709], [11.615021, 8.524175, 18.604443], [13.155002, 10.019525, 17.296494], [11.094405, 10.615171, 15.985366], [10.588916, 4.944486, 18.604953], [12.128545, 6.43929, 17.29393], [10.070868, 7.034804, 15.980289], [9.562498, 1.361328, 18.605714], [11.102167, 2.857223, 17.297861], [9.04884, 3.454016, 15.990531], [8.018555, 7.628731, 18.602525], [9.558854, 9.123748, 17.292019], [7.499182, 9.724051, 15.976733], [6.991851, 4.048845, 18.604033], [8.531173, 5.542887, 17.292072], [6.473461, 6.140424, 15.975324], [5.96456, 0.466203, 18.605371], [7.503545, 1.960832, 17.296673], [5.448074, 2.556399, 15.982148], [4.423062, 6.733081, 18.602627], [5.962003, 8.22863, 17.289229], [17.261643, 8.831737, 15.979796], [3.396198, 3.152157, 18.603844], [4.934256, 4.646947, 17.290299], [16.238663, 5.249633, 15.976835], [9.047831, 11.210312, 18.603183], [3.907143, 1.065074, 17.292784], [1.850473, 1.668206, 15.980372], [18.812532, 10.314932, 18.602605], [0.311255, 0.170266, 17.29154], [11.6114, 0.77605, 15.990737]]}}, "run_times": ["r²SCAN+rVV10 relaxation of a free sheet in VASP, on 10×8 k-points (6 atoms): 735 s on 16 vCPUs (AMD EPYC).", "r²SCAN and HSE06 bands of a free sheet in VASP, on 14×12 k-points (6 atoms): 1,091 s on 16 vCPUs (Intel Xeon).", "r²SCAN bands of a free sheet with spin–orbit coupling in VASP, on 28×24 k-points (6 atoms): 1,035 s on 16 vCPUs (AMD EPYC).", "r²SCAN+rVV10 relaxation of a free sheet in VASP, on 9×9 k-points (3 atoms): 258 s on 16 vCPUs (Intel Xeon).", "r²SCAN and HSE06 bands of a free sheet in VASP, on 12×12 k-points (3 atoms): 101 s on 16 vCPUs (AMD EPYC).", "r²SCAN bands of a free sheet with spin–orbit coupling in VASP, on 24×24 k-points (3 atoms): 111 s on 16 vCPUs (AMD EPYC).", "r²SCAN+rVV10 search for the stack's spacing in VASP, on 2×2 k-points (111 atoms): 2,248 s on 60 vCPUs (AMD EPYC).", "r²SCAN+rVV10 relaxation of the stack in VASP, on 2×2 k-points (111 atoms): 2,534 s on 60 vCPUs (AMD EPYC).", "r²SCAN+rVV10 energy and dipole of the stack in VASP, on 2×2 k-points (111 atoms): 1,269 s on 60 vCPUs (Intel Xeon).", "r²SCAN+rVV10 energy and dipole of the stack's lower sheet in VASP, on 2×2 k-points (72 atoms): 585 s on 60 vCPUs (Intel Xeon).", "r²SCAN+rVV10 energy and dipole of the stack's upper sheet in VASP, on 2×2 k-points (39 atoms): 388 s on 60 vCPUs (Intel Xeon)."]}